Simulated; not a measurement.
{"formula": "MgPd3", "space_group": "I4/mmm", "property": "core-level shift in X-ray photoemission", "of": {"line": "Pd 3d", "reference": "palladium, in space group 225"}, "method": {"name": "r²SCAN without spin–orbit coupling, with a core electron lifted to the Fermi level on one atom in a supercell of 64 atoms, and the valence electrons relaxed (ΔSCF). Our own script subtracts the reference crystal's result", "program": "VASP 6.6.1", "known_error": "In our tests on 43 lines of metals it missed the measured shifts by 0.3 eV on average, and Pd's and Pt's in intermetallics were about 0.6 too high."}, "notes": ["The sites of Pd are numbered as the structure lists them, and a value without a site is the mean over its atoms.", "A positive shift is a higher binding energy than the reference's. The initial-state part is from the level's depth in the ground state, and the screening part is positive where the hole is screened less well than in the reference. Satellites, vibrations and surfaces are left out.", "The level's depth is from the crystal's own cell, and the screening part from two runs of the supercell with the same settings, with the hole and without. There the hole's atom is a species of its own, and the others may have softer PAW files.", "The reference was calculated at its measured structure."], "structure": {"cell": {"a": 3.93, "c": 15.742}, "sites": [["Mg", "4e", 0, 0, 0.1234], ["Pd", "4c", 0, 0.5, 0], ["Pd", "4d", 0, 0.5, 0.25], ["Pd", "4e", 0, 0, 0.3746]], "relaxed_in": "r²SCAN", "starting_structure": "a calculated one from the Materials Project"}, "values": {"binding_energy_from_the_fermi_level_eV": 335.41, "binding_energy_shift_eV": 0.33, "initial_state_part_eV": -0.13, "screening_part_eV": 0.46, "binding_energy_from_the_fermi_level_by_site_eV": {"Pd1": 335.38, "Pd2": 335.46, "Pd3": 335.38}, "binding_energy_shift_by_site_eV": {"Pd1": 0.3, "Pd2": 0.38, "Pd3": 0.3}, "initial_state_part_by_site_eV": {"Pd1": -0.15, "Pd2": -0.09, "Pd3": -0.15}, "screening_part_by_site_eV": {"Pd1": 0.46, "Pd2": 0.47, "Pd3": 0.46}, "counted_from": "the Fermi level", "reference_counted_from": "the Fermi level"}, "ground_state": {"method": "r²SCAN", "program": "our DFT code", "energy_above_hull_meV_per_atom": 0, "magnetic_order": "none"}, "run_times": {"this_property": ["VASP, r²SCAN ground state with its core levels, 2 runs: 15 s (1 atom, 24×24×24 k-mesh) and 98 s (8 atoms, 800 k-points) on 16 vCPUs (AMD EPYC).", "VASP, r²SCAN ΔSCF core-level binding energy from a ground state and a core-hole run, 4 runs: from 4.9 min (27 atoms, 4×4×4 k-mesh) to 32 min (64 atoms, 25 k-points) on 16 vCPUs (AMD EPYC), summing to 79 min.", "Together these used 22 vCPU-hours.", "Its runs, timed or not, include those on its reference."]}}